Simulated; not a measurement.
{"formula": "ScPtIn", "space_group": "P-62m", "property": "Raman spectrum", "method": {"name": "harmonic modes at Γ, from force constants by perturbation theory in r²SCAN", "program": "The DFT code, with our own scripts for the modes and their symmetries", "known_error": "In our tests on 8 metals, half of 23 measured Raman lines were met within 2.1%, but three were 13 to 15% off."}, "notes": ["The lines' areas aren't calculated.", "The k-points can move a metal's low modes far: in our tests a denser mesh raised one by half in one metal, and made a large imaginary one real in another.", "The values leave out spin–orbit coupling."], "caution": "Some of these results are doubtful; see the notes after them.", "values": {"lines_allowed_by_symmetry": 10, "strongest_line_cm-1": null, "strongest_line_percent_of_area": null, "strongest_line_efficiency_1e-9_per_cm_per_sr": null, "total_efficiency_1e-9_per_cm_per_sr": null, "lines": [{"frequency_cm-1": 72, "symmetry": "E′", "kinetic_energy_and_motion": "Pt 69%, In 29%"}, {"frequency_cm-1": 107, "symmetry": "E′", "kinetic_energy_and_motion": "Pt 97%"}, {"frequency_cm-1": 117, "symmetry": "E″", "kinetic_energy_and_motion": "In 95%"}, {"frequency_cm-1": 128, "symmetry": "A1′", "kinetic_energy_and_motion": "In 62%, Sc 38%"}, {"frequency_cm-1": 136, "symmetry": "E′", "kinetic_energy_and_motion": "Sc 67%, Pt 28%"}, {"frequency_cm-1": 144, "symmetry": "E′", "kinetic_energy_and_motion": "In 40%, Sc 36%, Pt 24%"}, {"frequency_cm-1": 162, "symmetry": "E″", "kinetic_energy_and_motion": "Sc 95%"}, {"frequency_cm-1": 173, "symmetry": "E′", "kinetic_energy_and_motion": "In 65%, Pt 25%"}, {"frequency_cm-1": 209, "symmetry": "E′", "kinetic_energy_and_motion": "Sc 71%, In 27%"}, {"frequency_cm-1": 226, "symmetry": "A1′", "kinetic_energy_and_motion": "Sc 62%, In 38%"}], "optical_modes_by_where_symmetry_allows_them": {"Raman": "2A1′ + 2E″", "infrared": "3A2″", "Raman and infrared": "6E′", "neither Raman nor infrared": "A1″ + 2A2′"}}, "structure": {"cell": {"a": 7.562, "c": 3.527}, "sites": [["Sc", "3f", 0.3994, 0, 0], ["Pt", "1a", 0, 0, 0], ["Pt", "2d", "1/3", "2/3", 0.5], ["In", "3g", 0.7274, 0, 0.5]], "relaxed_in": "r²SCAN", "starting_structure": "a calculated one from the Materials Project"}, "ground_state": {"method": "r²SCAN", "program": "dft", "energy_above_hull_meV_per_atom": 0, "magnetic_order": "none"}, "notes_on_the_results": {"notes": ["In r²SCAN the crystal has no gap, so any laser would be in resonance.", "In its harmonic spectrum, by frozen waves, a mode at Γ or on the zone's boundary is too soft, beside the calculation's noise, to be sure of its frequency or that it's real.", "The remaining notes are on the crystal's structure and ground state.", "Learned potentials relaxed some other structures of this formula and put them higher, and DFT didn't calculate them, so one may still be lower."]}, "run_times": {"this_property": ["r²SCAN DFPT Γ-point phonons with their ground state (9 atoms, 686 k-points): 10 min on 16 vCPUs (AMD EPYC)."]}}